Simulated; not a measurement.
{"step": "Hf(MeCp)2(CH3)* → Hf(MeCp)2* + CH3*", "abbreviations": {"MeCp": "methylcyclopentadienyl, C6H7"}, "face": "HfN(100)", "about": "Part of a network of reactions for the thermal atomic layer deposition of HfN on itself. The slab was cut from the crystal at rev-vdW-DF2's lattice (a = 4.529 Å), and is 6.9 Å thick, with its lowest 50% of atoms held and Hf and N outermost. In rev-vdW-DF2 it had the lowest surface energy of 6 endings with the film's own formula, of 6 low-index faces that aren't polar, each in its smallest cell. In rev-vdW-DF2's tests of this slab with Cl, CO and an adatom, a finer k-mesh than the energies' moved an energy of adsorption by up to 0.02 eV (1.1%), a wider cell (where the site was the same) by 0.01 eV (0.6%), and more held layers by 0.07 eV (3.0%), where the percentages are of those energies' mean size. Its low work function can bring the program's warning of density in the vacuum, but 7.5 Å more vacuum moved the energies of NH₃, NH₂ and Br by at most 0.001 eV (0.1% of their binding). Vibrations are taken on a rigid slab, so by the reduced mass the stretch of a bond to one of its N, other than H's, can be a quarter or more too low.", "method": "Plane-wave PAW DFT in our DFT code. rev-vdW-DF2 made the structures and vibrations, from starts that learned potentials proposed, and r²SCAN+rVV10, optB88-vdW and RPBE are single points on those structures. optB88-vdW is close kin to rev-vdW-DF2, so their agreement shows little, and RPBE has no dispersion, so it binds large fragments too weakly. A star marks what is adsorbed. Each fragment is alone in its cell on a clean face, where a film that grows is crowded and rough. Energies are electronic, with no zero-point energy unless they say so. The slab is Hf60N60, with its lowest 60 atoms held, in a cell of 1.54 nm² by 25 Å, with a dipole correction. Its k-mesh is 2×2 shifted for structures and 3×3 shifted for energies, which are extrapolated from a Gaussian smearing of 0.2 eV. Each energy had a search for lower electronic states. rev-vdW-DF2's also tested for a magnet, and the other methods have spin only where it found one. Wavenumbers are with the slab held still, so by the reduced mass the stretch of a bond to one of its atoms is too low, by up to about half where that atom is much the lighter. Reactants and products are each at their lowest found, and apart, from runs that aren't among those timed here. Atoms count as bonded within 1.22 times the sum of their covalent radii plus 0.1 Å, and hollows of different stacking aren't told apart.", "search": "The learned potential PET-MAD began 18 scans and 40 guesses with the bonds half made, and refined the lowest, which it also tried at 24 other places. Another learned potential climbed from 32 copies of the lowest tops. DFT tried 2 of the lowest paths, and a lower one may exist. Moves between sites and conformers are taken to be faster than the step. One calculator jumped between all these structures, which is the likely cause of any warning on its trajectory's energy.", "known_errors": ["Against 15 barriers of small molecules on Ru, Rh, Ir and NiAl, derived from measurements (three are those of functionals that match molecular beams, one of them RPBE), the mean absolute error was 0.41 eV (46% of the mean size) in rev-vdW-DF2, 0.50 (55%) in r²SCAN+rVV10, 0.35 (39%) in optB88-vdW and 0.16 (18%) in RPBE. On average rev-vdW-DF2 put the 7 from the gas 0.56 eV (77%) too low, the 5 splittings on the surface 0.29 eV (31%) too low and the 3 recombinations 0.28 eV (22%) too high. In rev-vdW-DF2, 29 differences between them of over 0.2 eV (0.87 on average) were 58% off, and 86% had the right sign. So rev-vdW-DF2 missed our pass mark (0.2 eV and 25%, with differences under 50% off and 85% right in sign). RPBE met it. Trends between faces are barely tested. No measured case had a halogen, a precursor or a large ligand, or was on Mo or a silicide.", "In all 26 whole reactions that were checked against tabulated enthalpies (of metal halides, carbonyls and RuO₄), all four methods put the way from the gaseous precursor to the film too far uphill, by a mean 1.6 to 1.9 eV a molecule (47% to 57% of the mean size). Their spread doesn't show this error, and how it's shared among the steps is unknown.", "A random 162 steps were searched again on PET-MAD alone, about three times as hard and from another seed. In rev-vdW-DF2 its top was over 0.1 eV lower (about 14% of a typical barrier) in 24, and that much higher in 11. Only 10 of the lower ones were converged saddles that lead to the products, and those were at most 0.5 eV lower.", "As a test of the program alone, VASP made r²SCAN+rVV10 single points on the same structures for 1099 steps of smaller fragments without spin. Its barriers differed from our DFT code's by a mean 0.004 eV (0.6% of their mean size), and by at most 0.03."], "outcome": "The top is a saddle that was converged on DFT's forces, with a negative curvature along its mode. DFT relaxations from its two sides gave the structures before and after it. Those could stop at 0.05 eV/Å, so either may be a shelf and no true minimum.", "top_above_the_reactants_eV": {"r²SCAN+rVV10": 0.55, "optB88-vdW": 0.55, "RPBE": 0.54}, "reaction_energy_eV": {"r²SCAN+rVV10": -0.16, "optB88-vdW": -0.12, "RPBE": -0.6, "signs": "agree"}, "rates": {"about": "By transition-state theory, at kT/h over the highest in free energy of the top and the two sides, with no tunnelling, diffusion or count of equivalent paths. Where two fragments meet, a constant is per site, and is to be multiplied by both coverages. The adsorbate's atoms vibrate harmonically on a rigid slab, with imaginary modes and those under 50 cm⁻¹ raised to that, which understates the entropy of what is loosely bound.", "°C": [200, 300, 400], "forward": {"rev-vdW-DF2_zero_point_change_to_the_top_eV": -0.08, "rev-vdW-DF2_prefactor_over_the_top_at_300_°C_per_s": "8.8e+12", "log10_rate_constant_per_s": {"rev-vdW-DF2": [7.2, 8.3, 9.0], "r²SCAN+rVV10": [7.9, 8.9, 9.5], "optB88-vdW": [7.9, 8.8, 9.5], "RPBE": [8.0, 9.0, 9.6], "range": [0.8, 0.7, 0.6], "range_without_RPBE": [0.7, 0.6, 0.5]}}, "backward": {"rev-vdW-DF2_zero_point_change_to_the_top_eV": -0.01, "rev-vdW-DF2_prefactor_over_the_top_at_300_°C_per_s": "3.2e+11", "log10_rate_constant_per_s": {"rev-vdW-DF2": [4.6, 5.8, 6.6], "r²SCAN+rVV10": [4.1, 5.4, 6.3], "optB88-vdW": [4.5, 5.7, 6.6], "RPBE": [-0.5, 1.6, 3.0], "range": [5.1, 4.2, 3.6], "range_without_RPBE": [0.5, 0.4, 0.3]}}}, "in_rev-vdW-DF2": {"apart": {"Hf(MeCp)2(CH3)*": "Hf to 4 Hf and 1 N; C to 1 Hf (×3); H to 1 Hf (×2)", "Hf(MeCp)2*": "Hf to 4 Hf and 1 N; C to 1 Hf (×2); H to 1 Hf (×2)", "CH3*": "C to 1 Hf"}, "along_the_path": {"before": {"eV_against_the_top_on_the_structures_mesh": -0.49, "parting_Hf1–C2_Å": 2.4, "bonded": "Hf to 4 Hf and 1 N; C to 1 Hf (×3); H to 1 Hf (×2)"}, "top": {"eV_against_the_top_on_the_structures_mesh": 0.0, "parting_Hf1–C2_Å": 3.99, "bonded": "Hf to 4 Hf and 1 N; C to 2 Hf; C to 1 Hf (×2); H to 1 Hf (×2)"}, "after": {"eV_against_the_top_on_the_structures_mesh": -0.58, "parting_Hf1–C2_Å": 5.32, "bonded": "Hf to 4 Hf and 1 N; C to 1 Hf (×3); H to 1 Hf (×2)"}}, "at_the_top": {"bonds_to_the_slab_Å": {"Hf1–N(s)": [2.25], "Hf1–Hf(s)": [3.23, 3.26, 3.33, 3.39], "C2–Hf(s)": [2.5, 2.57], "C17–Hf(s)": [2.59], "H18–Hf(s)": [2.25], "C24–Hf(s)": [2.54], "H25–Hf(s)": [2.29]}, "own_bonds_Å": {"Hf1–C10": 2.53, "C6–C10": 1.5, "Hf1–C11": 2.55, "C10–C11": 1.42, "Hf1–C13": 2.53, "C11–C13": 1.43, "Hf1–C15": 2.56, "C13–C15": 1.41, "Hf1–C17": 2.54, "C10–C17": 1.45, "C15–C17": 1.44, "Hf1–C23": 2.55, "C19–C23": 1.49, "Hf1–C24": 2.42, "C23–C24": 1.46, "Hf1–C26": 2.46, "C24–C26": 1.46, "Hf1–C28": 2.58, "C26–C28": 1.41, "Hf1–C30": 2.63, "C23–C30": 1.41, "C28–C30": 1.42}, "bader_charge_e": -0.84, "bader_charges_e": {"Hf1": 1.39, "C2": -0.49, "C6": 0.04, "C10": -0.13, "C11": -0.13, "C13": -0.15, "C15": -0.16, "C17": -0.35, "C19": 0.04, "C23": -0.13, "C24": -0.4, "C26": -0.19, "C28": -0.12, "C30": -0.11}, "work_function_eV": {"clean": 2.87, "with_it": 2.79}, "d_band_centre_of_the_bonded_atoms_when_clean_eV": 1.44, "largest_move_of_a_slab_atom_Å": 0.31, "wavenumbers_cm-1": "100i 50 56 66 77 98 105 115 141 151 159 173 177 213 215 233 240 253 261 286 304 309 325 336 360 417 562 565 580 585 593 618 622 678 743 753 794 816 821 822 848 869 876 928 938 946 957 967 982 1006 1008 1031 1033 1055 1058 1149 1152 1190 1215 1221 1302 1321 1335 1345 1350 1353 1369 1375 1388 1391 1425 1427 1428 1430 1461 1470 2704 2890 2895 2895 2914 2920 2931 2956 2999 3002 3081 3110 3125 3126 3136 3139 3150", "structure_Å": "Hf1 0.00 0.00 2.35; C2 1.16 3.81 2.09; H3 1.47 4.89 2.19; H4 2.10 3.30 2.36; H5 0.43 3.62 2.88; C6 1.28 -3.22 3.51; H7 0.36 -3.49 4.06; H8 2.13 -3.71 4.03; H9 1.21 -3.66 2.50; C10 1.47 -1.74 3.45; C11 1.16 -0.81 4.47; H12 0.59 -1.04 5.36; C13 1.72 0.46 4.14; H14 1.62 1.38 4.71; C15 2.47 0.32 2.95; H16 3.09 1.07 2.48; C17 2.31 -1.04 2.50; H18 3.06 -1.58 1.91; C19 -1.88 3.06 3.48; H20 -1.67 3.56 2.52; H21 -2.92 3.29 3.76; H22 -1.22 3.53 4.24; C23 -1.69 1.58 3.41; C24 -2.30 0.74 2.39; H25 -3.15 1.17 1.82; C26 -2.32 -0.63 2.88; H27 -2.87 -1.46 2.46; C28 -1.73 -0.60 4.16; H29 -1.57 -1.47 4.79; C30 -1.35 0.73 4.48; H31 -0.86 1.05 5.40; Hf(s) -1.84 1.22 -0.06; Hf(s) 1.27 2.14 0.13; Hf(s) -1.04 -1.95 -0.01; Hf(s) 2.09 -1.11 -0.07; N(s) 0.14 0.07 0.10; Hf(s) 0.55 5.06 0.00"}}, "notes": ["Whatever has over nine atoms other than H is in a wider cell than the rest. Each energy is taken against its own cell's clean slab."], "run_times": ["a search for a fragment's poses with the learned potential PET-MAD (151 atoms): 1,500 s on 16 vCPUs (AMD EPYC).", "a search for a step's saddles with the learned potential PET-MAD (151 atoms): 5,090 s on 16 vCPUs (Intel Xeon).", "rev-vdW-DF2 search for a saddle and its ends in our DFT code, with the learned potential PET-MAD choosing the steps, 2 runs (151 atoms): 1,098 to 2,641 s each on 16 vCPUs (AMD EPYC, Intel Xeon).", "rev-vdW-DF2 relaxation of a slab in our DFT code (120 atoms): 125 s on 16 vCPUs (AMD EPYC).", "a run of our DFT code that needed more memory, 2 runs (120 to 151 atoms): 467 to 1,107 s each on 16 vCPUs (Intel Xeon).", "rev-vdW-DF2 single point on a slab in our DFT code, with a search for lower electronic states, 2 runs (120 to 151 atoms): 460 to 928 s each on 32 vCPUs (AMD EPYC).", "r²SCAN+rVV10 single point on a slab in our DFT code, with a search for lower electronic states, 2 runs (120 to 151 atoms): 899 to 964 s each on 16 vCPUs (AMD EPYC, Intel Xeon).", "optB88-vdW single point on a slab in our DFT code, with a search for lower electronic states, 2 runs (120 to 151 atoms): 219 to 579 s each on 16 vCPUs (AMD EPYC, Intel Xeon).", "RPBE single point on a slab in our DFT code, with a search for lower electronic states, 2 runs (120 to 151 atoms): 144 to 162 s each on 16 vCPUs (AMD EPYC).", "rev-vdW-DF2 single point on a slab in our DFT code, with a search for lower electronic states (120 atoms): 70 s on 16 vCPUs (AMD EPYC).", "searches for saddles and their ends with a learned potential, and not DFT (151 atoms): 32 s on one shared H100.", "rev-vdW-DF2 force constants of an adsorbate by finite differences in our DFT code, 6 runs (151 atoms): 1,439 to 5,186 s each on 16 vCPUs (AMD EPYC, Intel Xeon)."]}